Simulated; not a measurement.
{"formula": "CrZrSnO6", "space_group": "P4_2nm", "property": "Bader charges", "method": {"name": "r²SCAN+U (U = 1 eV on Cr), with Bader's analysis of the density", "program": "our DFT code", "known_error": "In our tests on over 100 crystals, our DFT code's and VASP's mean charges of an element differed by 0.01 e in the median, and by about 0.3 e at most, in perchlorates, where our DFT code's match a calculation with all the electrons."}, "notes": ["A Bader charge is not an oxidation state: in a salt it's usually smaller, and in an alloy it also counts how the atoms share the space.", "Our own script averages the atoms' charges, and gives any maximum of the density on a bond between two like atoms of a non-metal or metalloid to those atoms.", "The values leave out spin–orbit coupling.", "The remaining notes are on the crystal's structure and ground state.", "r²SCAN+U can choose the wrong magnetic order, or give one to a crystal that really has none."], "values": {"mean_charges_e": {"Cr": 2.13, "Zr": 2.72, "Sn": 2.59, "O": -1.24}, "mean_basin_volumes_Å3": {"Cr": 6.9, "Zr": 10.0, "Sn": 10.0, "O": 12.7}}, "structure": {"cell": {"a": 4.687, "c": 9.4}, "sites": [["Cr", "2a", 0, 0, 0], ["Zr", "2a", 0, 0, 0.3301], ["Sn", "2a", 0, 0, 0.6668], ["O", "4c", 0.1878, 0.1878, 0.8427], ["O", "4c", 0.1925, 0.1925, 0.1573], ["O", "4c", 0.2126, 0.2126, 0.5017]], "relaxed_in": "r²SCAN+U (U = 1 eV on Cr)", "starting_structure": "a calculated one from the Alexandria database"}, "ground_state": {"method": "r²SCAN+U", "program": "our DFT code", "energy_above_hull_meV_per_atom": 109, "magnetic_order": "antiferromagnetic"}, "notes_on_the_results": {"notes": ["The remaining notes are on the crystal's structure and ground state.", "In our tests on oxides of tetravalent or pentavalent Cr, so narrow a gap in r²SCAN with a U was typically a quarter of HSE06's. So it may be several times too narrow, though the only one that we could set against measurement was too wide."]}, "run_times": {"this_property": ["Our DFT code, r²SCAN+U single point with Bader charges (36 atoms, 100 k-points, spin-polarised): 49 s on 16 vCPUs (AMD EPYC)."]}}